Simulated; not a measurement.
{"formula": "Li2PdO2", "space_group": "Immm", "property": "point defect", "of": {"defect": "interstitial Pd"}, "method": {"name": "HSE06 supercell at one k-point, with the atoms held where r²SCAN left them after a search in PBEsol, and corrected for its size", "program": "VASP 6.6.1, with our DFT code for the band gap and the permittivities, and pydefect 0.10.1 for the correction"}, "notes": ["Charges from +4 to −2 were calculated, in a supercell of 80 atoms whose images lie 9.6 Å apart. There, at one mean-value k-point, away from Γ, VASP relaxed 20 defect structures with PBEsol, and then, with r²SCAN, the best at each charge that the defect held. A relaxation stops, often at its first step in the second functional, once it is predicted to gain under 4 meV more in the first or 8 meV in the second, and that gain is counted. One that runs out of steps may have up to 50 meV left. The size correction (after Kumagai and Oba) uses a static permittivity of 5.7 to 14.4 by axis.", "VASP then ran HSE06 on five of the defect's structures and on the perfect cell, with the atoms held. Those are the states that were stable in r²SCAN or might become so, with any other spin that lay lowest in PBEsol but that neither of the two could hold, and the hybrid hasn't tested any other charge. The valence-band top is the perfect cell's highest level, moved by r²SCAN's step from its k-point to the true top, and the gap of 3.2 eV is HSE06's by our DFT code.", "Where Pd has a partly filled d or f shell, its levels are less sure, since its structures and spins come from semilocal functionals, and a hybrid too can misplace such a shell.", "Each charge's spin was chosen at a k-point that splits degenerate levels, and in PBEsol unless another came close there, so a higher one may be the true one. Only its likeliest places were calculated, so a lower one may have been missed. Only the nearest neighbours are listed, so longer bonds may be left out.", "The remaining notes are on the crystal's structure and ground state.", "In our tests on compounds of Rh, Ir, Pd, Pt or Au with oxygen or a halogen, the gap in r²SCAN was typically 30 to 50% narrower than HSE06's, which may itself be too wide."], "caution": "Some of these results are doubtful; see the notes after them.", "values": {"host_band_gap_eV": 3.2, "stable_charges": [2, 1, 0, -1, -2], "transition_levels": [{"charges": "+2/+1", "above_valence_band_eV": 0.37, "below_conduction_band_eV": 2.82}, {"charges": "+1/0", "above_valence_band_eV": 1.76, "below_conduction_band_eV": 1.43}, {"charges": "0/-1", "above_valence_band_eV": 2.43, "below_conduction_band_eV": 0.77}, {"charges": "-1/-2", "above_valence_band_eV": 2.89, "below_conduction_band_eV": 0.31}]}, "structure": {"cell": {"a": 2.991, "b": 3.743, "c": 9.203}, "sites": [["Li", "4i", 0, 0, 0.2992], ["Pd", "2a", 0, 0, 0], ["O", "4j", 0.5, 0, 0.1509]], "relaxed_in": "r²SCAN", "starting_structure": "a measured one from the Crystallography Open Database"}, "ground_state": {"method": "r²SCAN", "program": "our DFT code", "energy_above_hull_meV_per_atom": 0, "magnetic_order": "none"}, "notes_on_the_results": {"notes": ["As the Fermi level rises through the gap, the defect's charge goes from +2 to +1, then 0, then −1, then −2. (+2/+1) lies 0.37 eV above the valence-band top and 2.82 eV below the conduction-band bottom. (+1/0) lies 1.76 eV above the valence-band top and 1.43 eV below the conduction-band bottom. (0/−1) lies 2.43 eV above the valence-band top and 0.77 eV below the conduction-band bottom. (−1/−2) lies 2.89 eV above the valence-band top and 0.31 eV below the conduction-band bottom.", "Counting from the valence-band top, the study from r²SCAN's energies, in the same gap, has (+2/+1) at 0.71 eV; (+1/0) at 1.84 eV; (0/−1) at 2.33 eV; (−1/−2) at 2.81 eV.", "At a charge of +2, with two unpaired electrons and 48% of the atoms' spin on one Pd, it has 4 O at 2.20 to 2.56 Å, 2 Li at 2.25 Å and 4 Pd at 2.55 Å. At a charge of +1, with one unpaired electron and 59% of the atoms' spin on one Pd, it has 2 Li at 2.20 Å, 4 O at 2.49 Å and 4 Pd at 2.56 Å. At a charge of 0, it has 2 Li at 2.19 Å, 2 Pd at 2.45 Å and 4 O at 2.57 Å. At a charge of −1, with one unpaired electron and 70% of the atoms' spin on one Pd, it has 4 Li at 2.28 to 2.61 Å, 2 Pd at 2.45 Å and 2 O at 2.57 Å, and one Pd atom has moved 0.7 Å away from it. At a charge of −2, with two unpaired electrons and 70% of the atoms' spin on two Pd, it has 4 Li at 2.33 to 2.53 Å, 2 Pd at 2.47 Å and 4 O at 2.77 Å.", "In r²SCAN another spin lay about as low at a charge of −1. The hybrid may not have been run with that spin, so such a charge may be more stable than it seems here.", "In the study in r²SCAN, the last electron at a charge of −2 is bound hardly more deeply, if at all, than one that traps itself in the perfect crystal, which gains 0.45 eV with its self-interaction avoided. So it may belong or pass to the host, and that charge may not be stable. In such a compound of Pd, HSE06's gap may be too wide as well as too narrow, and the levels' depths err with it."], "on_the_method": {"known_error": "This sort of defect wasn't checked systematically, but donors' levels deeper than 0.1 eV were 0.3 eV from measured ones on average, and anion vacancies' 0.5 eV."}}, "run_times": {"this_property": ["Our DFT code, r²SCAN single point (5 atoms, 200 k-points): 5 s on 4 vCPUs (AMD EPYC).", "Our DFT code, HSE06 single point with band energies (5 atoms, 243 k-points, bands at 6 k-points): 20 s on 16 vCPUs (AMD EPYC).", "Our DFT code, r²SCAN single point with band energies (5 atoms, 384 k-points, bands at 4 k-points): 7 s on 4 vCPUs (AMD EPYC).", "Our DFT code, r²SCAN DFPT Γ-point phonons, permittivity and Born charges with their ground state (5 atoms, 320 k-points, further k-points of its own for the field's response): 16 s on 16 vCPUs (AMD EPYC).", "pydefect, finite-size charge corrections, 28 runs: 2 to 4 s each on 4 vCPUs (AMD EPYC), summing to 87 s.", "Its runs, timed or not, include those on the perfect crystal, and the semilocal search for the defect's structures."]}}